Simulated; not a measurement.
{"material": "amorphous Hf₆₂Al₂₄La₁₄ oxide", "family": "amorphous high-κ oxides", "design": {"base": "Hf", "second": "La", "second_percent": 14, "third": "Al", "third_percent": 24, "fourth": null, "fourth_percent": 0, "nitrogen": 0}, "nominal_atomic_percent": {"Al": 8.54, "Hf": 22.06, "La": 4.98, "O": 64.41}, "method": "One cell of this glass, which learned potentials quenched from the melt and DFT then relaxed. One cell's values scatter about the glass's. Springs kept the hot anions from pairing. So fast a quench leaves more disorder than a real glass has, and the composition may really crystallise or unmix. VASP then calculated the cells in r²SCAN+rVV10 at one k-point, without spin. A cell counts as relaxed if no force is over 0.15 eV/Å. A learned potential proposes how the ions follow a strain or a field, and directions in which it slides are pinned. That can leave one cell's modulus a fifth too high. The moduli are Voigt's averages, an upper bound. Neighbours are counted within 1.32 times the cation's usual distance to its three nearest anions, and their means are over the cations. The mean bond length averages each kind of bond's median. The formation energy is from the elements' crystals and molecules, whose runs had their own cutoff and k-meshes, with no correction. The electrons' responses are plain r²SCAN's. The spectrum is of independent electrons on a finer mesh, with the empty bands raised by HSE06's shift. Tauc's line is fitted where α is 30,000 to 200,000 per cm, and no gap is given where it ends well below the cells' lowest transitions. The index is at 633 nm, from ε∞ in a finite field, with that spectrum's dispersion.", "check_against_measurements": {"summary": "Against measurements on dense films and bulk glasses of oxides and oxynitrides, this method's mean error, and its root-mean-square error in a change, were: density 1% low and 5% (45 cases); Young's modulus 18% low and 21% (29 cases); index 1% high and 3% (34 cases); dielectric constant κ 3% low and 37% (76 cases); Tauc gap 13% low and 23% (31 cases, and 1 with no value). Over amorphous materials of all sorts, they were 1% high and 2% for 50 bond lengths, and 1% high and 13% for 53 coordination numbers. No formation energy or thermal conductivity was compared.", "properties": {"density": {"bar": "met", "least_change_taken_as_resolved": "12%"}, "Young's modulus": {"bar": "missed, with an error in a change of 21% (23% among films), against a bar of 11% and 64% for predicting no change", "least_change_taken_as_resolved": "26%"}, "refractive index": {"bar": "missed, with an error in a change of 4.1% among films, against a bar of 3.5% and 19% for predicting no change", "least_change_taken_as_resolved": "7%"}, "dielectric constant κ": {"bar": "missed, with an error in a change of 37% (45% among films), against a bar of 15% and 90% for predicting no change", "least_change_taken_as_resolved": "57%"}, "Tauc gap": {"bar": "missed, with an error in a change of 23%, against a bar of 9% and 39% for predicting no change", "least_change_taken_as_resolved": "26%"}, "mean bond length": {"bar": "missed, with an error in a change of 2.7% among films, against a bar of 2% and 22% for predicting no change", "least_change_taken_as_resolved": "4%"}, "mean coordination number": {"bar": "missed, with an error in a change of 13% (15% among films), against a bar of 10% and 69% for predicting no change", "least_change_taken_as_resolved": "17%"}}}, "atoms_in_the_cell": {"Al": 9, "Hf": 22, "La": 5, "O": 65}, "density_g_per_cm3": 7.944, "youngs_modulus_gpa": 157.974, "mean_coordination": 6.167, "mean_bond_length_angstrom": 2.124, "formation_energy_ev_per_atom": -3.656, "bulk_modulus_gpa": 135.579, "shear_modulus_gpa": 60.489, "failures": [], "structure_from_the_learned_potential": {"cubic_cell_side_angstrom": 10.74, "positions_angstrom": {"Al": [[8.084, 4.094, 6.676], [8.326, 1.701, 3.338], [10.007, 5.383, 1.295], [9.442, 9.805, 1.582], [10.691, 1.923, 2.043], [5.135, 9.738, 0.887], [9.464, 4.414, 3.828], [4.368, 3.258, 10.2], [2.319, 7.524, 8.058]], "Hf": [[0.029, 2.084, 5.698], [4.762, 9.132, 7.012], [2.987, 10.554, 9.625], [2.998, 1.944, 1.739], [5.687, 1.798, 7.551], [1.934, 8.181, 0.959], [4.889, 6.86, 10.26], [1.895, 5.199, 10.5], [6.861, 1.992, 0.482], [1.946, 2.512, 8.148], [0.772, 9.915, 6.939], [7.431, 7.205, 7.019], [9.786, 2.832, 9.727], [2.251, 10.295, 3.934], [1.739, 4.873, 3.019], [10.256, 8.188, 9.397], [7.962, 5.419, 9.785], [5.74, 0.227, 4.036], [7.785, 10.276, 9.351], [7.454, 7.215, 1.704], [3.393, 2.46, 5.209], [8.121, 10.222, 6.232]], "La": [[0.278, 5.392, 6.944], [4.515, 7.667, 3.904], [10.12, 7.757, 3.953], [4.529, 5.216, 7.109], [5.81, 4.261, 3.068]], "O": [[3.856, 1.096, 3.478], [3.277, 6.554, 0.684], [6.65, 1.545, 2.509], [9.186, 0.809, 1.926], [0.544, 7.985, 7.56], [9.51, 3.701, 5.664], [1.63, 3.348, 6.161], [4.644, 0.031, 8.316], [3.821, 8.852, 10.634], [10.482, 4.713, 10.44], [10.609, 2.413, 7.861], [2.75, 8.806, 2.662], [1.814, 0.878, 5.556], [3.979, 4.874, 9.673], [2.398, 6.231, 6.854], [5.089, 1.345, 5.656], [3.806, 9.609, 5.133], [2.726, 9.21, 7.6], [4.915, 2.957, 1.129], [3.802, 0.334, 0.78], [8.71, 8.34, 5.837], [6.159, 8.216, 0.466], [7.972, 3.468, 3.539], [4.136, 7.41, 8.452], [3.806, 2.766, 7.356], [4.562, 4.031, 4.976], [7.424, 0.76, 7.641], [6.51, 3.456, 6.859], [3.329, 5.827, 3.42], [3.022, 2.09, 9.918], [5.817, 2.565, 9.5], [6.459, 6.082, 8.587], [6.82, 8.999, 7.994], [10.007, 0.286, 6.068], [8.411, 1.349, 9.962], [5.487, 7.278, 6.22], [6.325, 6.492, 3.131], [0.98, 9.167, 5.011], [1.413, 0.86, 2.421], [9.576, 9.733, 8.209], [10.483, 3.877, 2.323], [8.999, 6.666, 0.346], [0.19, 8.92, 1.955], [10.13, 1.969, 3.826], [1.277, 9.465, 10.238], [1.555, 4.349, 8.722], [2.382, 3.067, 3.536], [0.257, 5.455, 4.403], [7.756, 0.628, 4.6], [6.238, 9.675, 5.564], [8.126, 3.635, 0.217], [5.444, 9.57, 2.634], [8.01, 5.678, 5.945], [6.387, 0.026, 0.035], [8.98, 5.893, 2.744], [0.89, 6.242, 1.54], [8.972, 6.895, 8.493], [8.739, 4.192, 8.323], [1.362, 7.031, 9.647], [0.274, 2.055, 0.287], [6.436, 5.703, 0.457], [9.022, 9.331, 10.662], [1.572, 0.53, 8.31], [8.394, 8.77, 2.585], [2.345, 3.868, 1.192]]}}, "structure_relaxed_by_dft": {"cubic_cell_side_angstrom": 10.726, "positions_angstrom": {"Al": [[8.073, 4.086, 6.658], [8.311, 1.704, 3.334], [10.002, 5.383, 1.29], [9.437, 9.798, 1.582], [10.679, 1.923, 2.036], [5.124, 9.727, 0.88], [9.45, 4.41, 3.82], [4.373, 3.255, 10.194], [2.302, 7.518, 8.044]], "Hf": [[0.041, 2.078, 5.685], [4.746, 9.117, 6.996], [2.978, 10.539, 9.606], [2.987, 1.939, 1.732], [5.678, 1.793, 7.547], [1.942, 8.172, 0.961], [4.893, 6.853, 10.229], [1.899, 5.195, 10.491], [6.855, 1.988, 0.489], [1.952, 2.508, 8.143], [0.747, 9.896, 6.945], [7.429, 7.196, 7.015], [9.77, 2.821, 9.71], [2.239, 10.281, 3.925], [1.743, 4.864, 3.018], [10.235, 8.169, 9.403], [7.952, 5.412, 9.772], [5.732, 0.228, 4.023], [7.765, 10.259, 9.347], [7.447, 7.216, 1.695], [3.394, 2.446, 5.204], [8.096, 10.215, 6.228]], "La": [[0.279, 5.363, 6.954], [4.512, 7.657, 3.913], [10.09, 7.748, 3.966], [4.515, 5.205, 7.11], [5.791, 4.274, 3.053]], "O": [[3.847, 1.09, 3.474], [3.284, 6.548, 0.675], [6.633, 1.538, 2.515], [9.162, 0.817, 1.908], [0.529, 7.963, 7.556], [9.495, 3.688, 5.647], [1.641, 3.34, 6.161], [4.642, 0.025, 8.313], [3.819, 8.839, 10.609], [10.476, 4.704, 10.427], [10.605, 2.434, 7.846], [2.759, 8.787, 2.664], [1.812, 0.882, 5.535], [3.982, 4.868, 9.661], [2.394, 6.234, 6.827], [5.078, 1.316, 5.66], [3.785, 9.593, 5.135], [2.706, 9.202, 7.587], [4.909, 2.936, 1.135], [3.785, 0.32, 0.785], [8.706, 8.334, 5.843], [6.164, 8.219, 0.437], [7.959, 3.468, 3.522], [4.116, 7.408, 8.431], [3.809, 2.757, 7.345], [4.563, 4.018, 4.973], [7.408, 0.756, 7.643], [6.497, 3.453, 6.851], [3.367, 5.789, 3.385], [3.033, 2.089, 9.904], [5.819, 2.569, 9.491], [6.435, 6.081, 8.585], [6.813, 8.99, 7.966], [9.983, 0.302, 6.08], [8.4, 1.342, 9.948], [5.483, 7.264, 6.21], [6.325, 6.5, 3.132], [0.948, 9.169, 5.001], [1.404, 0.853, 2.422], [9.552, 9.711, 8.208], [10.478, 3.875, 2.318], [9.004, 6.669, 0.339], [0.199, 8.913, 1.963], [10.107, 1.965, 3.815], [1.263, 9.448, 10.223], [1.569, 4.347, 8.712], [2.364, 3.055, 3.537], [0.256, 5.453, 4.4], [7.743, 0.639, 4.602], [6.227, 9.65, 5.541], [8.125, 3.635, 0.214], [5.436, 9.546, 2.626], [8.009, 5.671, 5.931], [6.367, 0.041, 0.04], [8.965, 5.885, 2.727], [0.902, 6.235, 1.538], [8.952, 6.875, 8.484], [8.725, 4.185, 8.307], [1.365, 7.022, 9.632], [0.291, 2.053, 0.28], [6.433, 5.703, 0.47], [9.008, 9.318, 10.658], [1.566, 0.532, 8.292], [8.387, 8.768, 2.587], [2.353, 3.866, 1.194]]}}, "run_times": ["melt and quench on the learned potential PET-MAD-S 1.6 (with VASP's single points, to correct its pressure), 6 runs (96 to 104 atoms): 3,396 to 7,679 s each on 4 vCPUs (AMD EPYC, Intel Xeon).", "r²SCAN+rVV10 relaxation in VASP, 6 runs (96 to 104 atoms): 369 to 1,918 s each on 16 vCPUs (AMD EPYC, Intel Xeon).", "r²SCAN response to a field in VASP, 4 runs (96 to 104 atoms): 1,145 to 2,404 s each on 16 vCPUs (AMD EPYC, Intel Xeon).", "r²SCAN+rVV10 force constants in VASP, 4 runs (96 to 104 atoms): 622 to 1,800 s each on 16 vCPUs (AMD EPYC, Intel Xeon).", "r²SCAN+rVV10 elastic constants in VASP, 6 runs (96 to 104 atoms): 1,087 to 6,030 s each on 16 vCPUs (AMD EPYC).", "HSE06 levels in VASP, 4 runs (96 to 104 atoms): 297 to 467 s each on 16 vCPUs (AMD EPYC).", "r²SCAN optical spectrum in VASP, 4 runs (96 to 104 atoms): 729 to 2,515 s each on 16 vCPUs (AMD EPYC, Intel Xeon)."]}